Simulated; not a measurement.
{"formula": "NiRh9Pt2", "space_group": "P4/mmm", "property": "electric field gradients and quadrupole couplings", "method": {"name": "r²SCAN", "program": "dft", "known_error": "In our tests on 74 crystals, none a known magnet or with a U, 83 quadrupole couplings lay typically 10% from the measured ones, but small ones can be far off, and in four salts with nearly degenerate d orbitals Fe's Mössbauer splittings were mostly 1.6 to 3 times too large."}, "notes": ["Spin–orbit coupling is left out, which can move the gradients at and beside Pt. In our tests it moved some heavy elements' by next to nothing, and Bi's in Bi₂Se₃ by over half.", "The gradients are those of the magnetic state, whose order, uneven filling of the orbitals or slight distortion can give a site a gradient or an asymmetry that the structure's symmetry forbids.", "The remaining notes are on the crystal's structure and ground state.", "r²SCAN can give a metal moments that are too large, or that the real one lacks, and can choose the wrong order."], "caution": "Some of these results are doubtful; see the notes after them.", "values": {"sites": null}, "structure": {"cell": {"a": 3.811, "c": 11.4}, "sites": [["Ni", "1a", 0, 0, 0], ["Rh", "1c", 0.5, 0.5, 0], ["Rh", "2e", 0, 0.5, 0.5], ["Rh", "2h", 0.5, 0.5, 0.3309], ["Rh", "4i", 0, 0.5, 0.1608], ["Pt", "2g", 0, 0, 0.3313]], "relaxed_in": "r²SCAN", "starting_structure": "a calculated one from the Alexandria database"}, "ground_state": {"method": "r²SCAN", "program": "dft", "energy_above_hull_meV_per_atom": 33, "magnetic_order": "ferromagnetic", "kind_of_order_is_decided_in_this_method": false}, "notes_on_the_results": {"notes": ["The gradients are for atoms at rest. Vzz is the tensor's principal value of largest size, in 10²¹ V/m², and η its asymmetry. A site's number counts its element's sites in the structure's order. None is given as a value, since a gradient at Pt didn't settle.", "The gradient at Pt didn't settle, since its Vzz of about +0.32 changes by 0.21 on a coarser mesh of k-points.", "Vzz at other sites: Ni −0.96, Rh1 −0.54, Rh2 −0.28, Rh3 +0.50, Rh4 +0.31. Vzz at Rh2 and Rh4 is unsure, since it changes much with the k-points.", "At another element's site that isn't called unsure, a coarser mesh of k-points may change the gradient by up to a quarter, or by 0.04 × 10²¹ V/m² where it is small.", "The remaining notes are on the crystal's structure and ground state.", "The magnetic order is undecided, since the lowest states are too close to rank with confidence."]}, "run_times": {"this_property": ["r²SCAN single point with electric field gradients, 2 runs (12 atoms, spin-polarised, 800 eV cutoff): 74 s (486 k-points) and 3.5 min (1,152 k-points) on 16 vCPUs (Intel Xeon)."]}}